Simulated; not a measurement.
{"formula": "La5CrPb3", "space_group": "P-62m", "property": "magnetic moments under pressure", "method": {"name": "r²SCAN, from cells of slightly less and more volume with the shape and atoms relaxed, at 0 K", "program": "dft", "known_error": "In our tests of r²SCAN on three strongly magnetic metals, the net moment's fall with pressure was within 12% of the measured one in two of them, but three times too small in YFe₂, and in 29 crystals whose d ln m/d ln V was 1 or more, another meta-GGA found no magnetic order in half, and typically differed by a factor of two in the rest."}, "notes": ["The values leave out spin–orbit coupling.", "The remaining notes are on the crystal's structure and ground state.", "r²SCAN puts the magnetic metals Cr, Fe and Co too low in energy beside many of their compounds, so one that has been made can seem unstable, most of all where that element is among its competing phases.", "r²SCAN can give a metal moments that are too large, or that the real one lacks, and can choose the wrong order."], "structure": {"cell": {"a": 9.848, "c": 6.972}, "sites": [["La", "3f", 0.258, 0, 0], ["La", "3g", 0.705, 0, 0.5], ["La", "4h", "1/3", "2/3", 0.2332], ["Cr", "2e", 0, 0, 0.3142], ["Pb", "3f", 0.6149, 0, 0], ["Pb", "3g", 0.3618, 0, 0.5]], "relaxed_in": "r²SCAN", "starting_structure": "a calculated one from the Materials Project"}, "values": {"log_moment_slope_with_log_volume": 0.45, "hydrostatic_bulk_modulus_GPa": 46.5}, "ground_state": {"method": "r²SCAN", "program": "dft", "energy_above_hull_meV_per_atom": 135, "magnetic_order": "antiferromagnetic"}, "notes_on_the_results": {"notes": ["With 2% less and more volume (steps of 0.02 in ln V), and the shape and atoms relaxed, in the same magnetic order, the pressure changes by +0.97 and −0.89 GPa, which is a bulk modulus of 46.5 GPa. Each 1% of volume changes a by 0.25% and c by 0.49%.", "The integral of the spin density's size, which is 0.71 μB per atom, changes by −0.92% when squeezed and by +0.88% when stretched, so d ln m/d ln V is 0.45.", "The remaining notes are on the crystal's structure and ground state.", "The crystal's relaxation began in space group P6_3/mcm with 18 atoms in the primitive cell, and didn't keep that symmetry.", "Against the structure on which the magnetic orders were first compared, the lowest one's relaxation shifts atoms by up to 0.44 Å."]}, "run_times": {"this_property": ["r²SCAN relaxation in a fixed cell, 7 runs (36 atoms, 100 k-points, spin-polarised): from 73 s (1 step) to 7.4 min (4 steps) on 16 vCPUs, summing to 28 min."]}}